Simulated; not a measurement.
{"title": "On AgCl(100), one Ag atom takes 1 Me₂amd in exchange for the surface's halide", "sort": "ligand exchange", "process": "A model of a step in thermal atomic layer etching. Materials and reagents are varied systematically, so this pair needn't be a known or workable etch.", "surface": "AgCl(100). The reacting atom is one of the top Ag atoms, chosen for its low coordination. It starts with 4 Cl as neighbours, of which no Cl is terminal.", "notation": "Each energy is that of its equation's right side less the left, so it's negative where energy is released. What isn't in square brackets is a gas. Me₂amd is N,N'-dimethylacetamidinate.", "series": [{"series": "On chlorides, heavier halides and chlorinated surfaces, a metal atom takes 1 Me₂amd in exchange for the surface's halide", "what_changes": "the surface", "here": "AgCl(100)"}, {"series": "On AgCl(100), one Ag atom takes 1 of an anionic ligand in exchange for the surface's halide", "what_changes": "the ligand", "here": "Me₂amd"}, {"series": "On chlorides, heavier halides and chlorinated surfaces, a metal atom takes as many Me₂amd as its valence", "what_changes": "the surface", "here": "AgCl(100)"}], "method": {"slab": "The slab was cut from the crystal, at r²SCAN+rVV10's lattice, as a stoichiometric and nonpolar one whose ending the learned potential PET-MAD chose. Both its sides were relaxed in r²SCAN+rVV10 before its lowest atoms were held. As it relaxed, its top layer sheared, which made the Ag–Cl bonds there very uneven. For this record DFT relaxed all but the 24 held atoms of the slab's 96 (Ag₄₈Cl₄₈), in a periodic cell of 14.02 by 14.02 Å at 67° (1.81 nm²) that is 27.5 Å high.", "dft": "Plane-wave PAW DFT in our DFT code, with a cutoff of 570 eV (around which the plane waves fade out), the Γ point alone, Gaussian smearing of 0.02 eV and a dipole correction. Each gas is one molecule in a box, at the same cutoff. Structures were converged on r²SCAN+rVV10's own forces, to 0.03 eV/Å unless a doubt says otherwise, by our optimiser, in which a learned potential only chooses the next point. Each energy is then a single point with a search for lower electronic states, magnetic ones included. The values in HSE06-D3(BJ), rev-vdW-DF2, RPBE and ωB97M-V are such single points on r²SCAN+rVV10's structures, and not those methods' own minima or saddles. RPBE has no dispersion term, so can put a state that dispersion binds, as it does a large adsorbed molecule, far too high. VASP 6.6.1 repeated r²SCAN+rVV10's single points, with its own PAW datasets and a cutoff of 600 eV.", "search": "Each changed surface was searched with the potential PET-MAD-S 1.6, learned from r²SCAN without spin, with D3(BJ) added, in 144 to 528 relaxations from random starts, short hot dynamics, ligands placed anew and hops of anions. Only forms in which every ligand is whole and bonded to the reacting atom, and no other metal atom has moved by over 1.6 Å, were counted. Those counts include a deeper search, from new starts and with more moves of anions, for the surface without its Ag atom and 1 Cl. The vacancy was also searched without the limit on moves, which gained 0.1 eV at most. Molecules' shapes and spins were searched with the learned potential OrbMol-v2. DFT relaxed the lowest one or few of each, and its own lowest is given. A lower form may exist.", "crystal": "The bulk crystal is AgCl in the space group Fm-3m, relaxed in r²SCAN+rVV10, with a 7×7×7 mesh of k-points."}, "known_errors": ["This sort missed our check against the temperatures at which chlorosilanes and TiCl₄ begin to etch fluoride powders, which tests only an order. Over 17 cases, the energy of an atom's whole removal from one flat face in r²SCAN+rVV10 put 28 of 38 like pairs (74%) in the measured order, where the mark was 75% and chance gives 50%. Those cases rest on seven slabs, and no other ligand or sort of surface was tested.", "A search with twice the effort and another seed led DFT to a form of one of the changed surfaces over 0.1 eV lower in 11 of 46 repeated cases (by up to 1.33 eV). Those repeats were made without any deeper search. On halides, slabs with 1.5 to 2.1 times the atoms changed 12 cases' energies by 0.076 eV on average (2.1% of their mean size), and by at most 0.22. VASP, on the same structures and where it found the same total moments, changed 26 cases' energies by 0.035 eV on average (1.3% of their mean size), and by at most 0.18. A finer k-mesh changed 24 cases' energies by 0.007 eV on average (0.2% of their mean size), and by at most 0.08.", "With two or more ligands on the atom, one search alone can miss a far lower form. ", "Molecules and crystals passed our check of the changes between like cases, against measured or tabulated enthalpies, which include the vibrations that these energies lack. r²SCAN+rVV10's mean errors, with their shares of the enthalpies' mean size, were 0.17 eV (5%) for 19 sublimations of halides, 0.10 eV (9%) for 13 gaseous dimers and adducts, 0.31 eV (33%) for 9 gas reactions that each exchange two to four F for Cl (half of it from InF₃ alone) and 0.33 eV (35%) for 4 reactions that form gaseous acetylacetonates. In the first two groups its values mostly lie above the enthalpies. On r²SCAN+rVV10's structures the four shares were 4, 8, 50 and 52% in HSE06-D3(BJ); 11, 10, 39 and 46% in rev-vdW-DF2; 43, 42, 41 and 53% in RPBE; 4, 5, 35 and 24% in ωB97M-V.", "Energies are electronic ones, extrapolated to no smearing, with no zero-point, thermal or entropy terms and no spin–orbit coupling. They hold for this slab and coverage, and the slab's size wasn't varied for this case.", "These are differences between minima. No barrier was calculated, nor any decomposition of the ligands, and each gas is the one written molecule, though some would condense or form larger ones."], "doubts": ["Some of these results are doubtful; see the notes after them."], "values": [{"quantity": "energy to take up the last ligand from its acid", "definition": "[the starting surface] + H(Me₂amd) → [the surface with 1 Me₂amd on its Ag atom and 1 Cl fewer] + HCl", "eV": {"r²SCAN+rVV10": 0.5, "HSE06-D3(BJ)": 0.71, "rev-vdW-DF2": 0.33, "RPBE": 1.06, "ωB97M-V": 1.01, "r²SCAN+rVV10 in VASP": 0.48}, "agreement": "The 4 methods with dispersion agree on the sign, and span 0.68 eV, or 136% of r²SCAN+rVV10's value. RPBE, without dispersion, has the same sign as r²SCAN+rVV10."}, {"quantity": "energy for the atom to leave with its ligands", "definition": "[the surface with 1 Me₂amd on its Ag atom and 1 Cl fewer] → [the surface without its Ag atom and 1 Cl] + Ag(Me₂amd)", "eV": {"r²SCAN+rVV10": 3.62, "HSE06-D3(BJ)": 3.34, "rev-vdW-DF2": 3.06, "RPBE": 1.07, "ωB97M-V": 3.27, "r²SCAN+rVV10 in VASP": 3.63}, "agreement": "The 4 methods with dispersion agree on the sign, and span 0.56 eV, or 15% of r²SCAN+rVV10's value. RPBE, without dispersion, has the same sign as r²SCAN+rVV10."}, {"quantity": "energy for the atom to leave as its plain halide", "definition": "[the starting surface] → [the surface without its Ag atom and 1 Cl] + AgCl", "eV": {"r²SCAN+rVV10": 3.09, "HSE06-D3(BJ)": 2.92, "rev-vdW-DF2": 2.4, "RPBE": 0.99, "ωB97M-V": 3.15, "r²SCAN+rVV10 in VASP": 3.08}, "agreement": "The 4 methods with dispersion agree on the sign, and span 0.75 eV, or 24% of r²SCAN+rVV10's value. RPBE, without dispersion, has the same sign as r²SCAN+rVV10."}, {"quantity": "energy of the whole removal from this site", "definition": "[the starting surface] + H(Me₂amd) → [the surface without its Ag atom and 1 Cl] + Ag(Me₂amd) + HCl", "eV": {"r²SCAN+rVV10": 4.13, "HSE06-D3(BJ)": 4.05, "rev-vdW-DF2": 3.39, "RPBE": 2.13, "ωB97M-V": 4.28, "r²SCAN+rVV10 in VASP": 4.11}, "agreement": "The 4 methods with dispersion agree on the sign, and span 0.89 eV, or 22% of r²SCAN+rVV10's value. RPBE, without dispersion, has the same sign as r²SCAN+rVV10."}, {"quantity": "energy of the whole removal from the bulk crystal", "definition": "[one Ag atom's share of the bulk crystal] + H(Me₂amd) → Ag(Me₂amd) + HCl", "eV": {"r²SCAN+rVV10": 3.57, "HSE06-D3(BJ)": 3.58, "rev-vdW-DF2": 3.05, "RPBE": 2.19, "ωB97M-V": 3.5}, "agreement": "The 4 methods with dispersion agree on the sign, and span 0.53 eV, or 15% of r²SCAN+rVV10's value. RPBE, without dispersion, has the same sign as r²SCAN+rVV10."}], "states": {"about": "All of these are r²SCAN+rVV10's, unless a key names another method. An atom's number is its place in the cell, and a bonded neighbour is any atom within about 1.3 times the sum of the covalent radii. A slab's gap and edges are those of the whole thin slab at its k-points, surface states and underside included, so they aren't the material's own. Where a molecule has no bound empty level, its LUMO is a state of its box. The dipole is the whole cell's, and is positive where its positive end is on top. Numbers differ from state to state. Positions are those of the reacting atom, its ligands and their bonded neighbours, or of the atoms around a vacancy, with the vacuum along +z.", "each": [{"state": "the starting surface", "formula": "Ag₄₈Cl₄₈", "bonded_neighbours_Å": {"Ag46": "Cl79 2.55, Cl84 2.58, Cl71 2.71, Cl83 2.85"}, "bonds_that_tie_it_to_the_surface_Å": {"Ag46": [2.55, 2.58, 2.71, 2.85]}, "bader_charges_e": {"Ag46": 0.59}, "gap_eV": {"r²SCAN+rVV10": 1.77, "HSE06-D3(BJ)": 2.72}, "band_edges_from_the_vacuum_eV": {"r²SCAN+rVV10": {"highest_filled": -6.19, "lowest_empty": -4.42}, "HSE06-D3(BJ)": {"highest_filled": -6.84, "lowest_empty": -4.13}}, "dipole_e_Å": -0.01, "positions_Å": "Ag46 6.80 3.59 14.07; Cl71 6.50 4.35 11.48; Cl79 9.25 3.05 14.49; Cl83 6.01 0.88 14.49; Cl84 4.42 4.50 14.48"}, {"state": "the surface with 1 Me₂amd on its Ag atom and 1 Cl fewer", "formula": "Ag₄₈C₄H₉N₂Cl₄₇", "other_starts_relaxed_by_dft_lie_higher_by_eV": [0.0, 0.01, 0.02], "bonded_neighbours_Å": {"Ag46": "N96 2.20, Cl71 2.50, Cl79 2.81, Ag45 2.93"}, "bonds_that_tie_it_to_the_surface_Å": {"Ag46": [2.5, 2.81]}, "ligands'_bonds_to_metal_atoms_Å": ["Me₂amd: N96–Ag46 2.20, N96–Ag47 2.45, N100–Ag38 2.48, N100–Ag45 2.19"], "rise_from_its_starting_place_Å": -0.05, "bader_charges_e": {"Ag46": 0.55, "N96": -1.21, "N100": -1.21, "sum over the ligands": -0.32}, "gap_eV": {"r²SCAN+rVV10": 1.64, "HSE06-D3(BJ)": 2.47}, "band_edges_from_the_vacuum_eV": {"r²SCAN+rVV10": {"highest_filled": -5.34, "lowest_empty": -3.7}, "HSE06-D3(BJ)": {"highest_filled": -5.92, "lowest_empty": -3.45}}, "dipole_e_Å": 0.69, "positions_Å": "Ag38 1.88 5.33 14.22; Ag45 4.21 6.84 14.02; Ag46 5.83 4.40 14.02; Ag47 3.53 2.88 14.20; Cl71 6.43 4.35 11.59; Cl79 8.41 3.36 14.46; N96 4.79 4.07 15.93; C97 5.51 3.09 16.75; C98 4.08 5.00 16.56; C99 3.90 4.88 18.06; N100 3.53 6.04 15.94; C101 2.92 7.09 16.76; H102 6.21 2.55 16.12; H103 6.08 3.58 17.54; H104 4.84 2.34 17.20; H105 4.71 5.39 18.58; H106 2.96 5.33 18.38; H107 3.91 3.84 18.37; H108 3.60 7.42 17.55; H109 2.72 7.95 16.13; H110 1.97 6.78 17.20"}, {"state": "H(Me₂amd)", "formula": "C₄H₁₀N₂", "other_starts_relaxed_by_dft_lie_higher_by_eV": [0.05], "bonded_neighbours_Å": {"H1": "N2 1.00"}, "bader_charges_e": {"H1": 0.39, "N6": -1.24}}, {"state": "HCl", "formula": "HCl", "bonded_neighbours_Å": {"H1": "Cl2 1.28"}, "bader_charges_e": {"H1": 0.29, "Cl2": -0.29}}, {"state": "the surface without its Ag atom and 1 Cl", "formula": "Ag₄₇Cl₄₇", "other_starts_relaxed_by_dft_lie_higher_by_eV": [0.01, 0.16], "bonded_neighbours_Å": {"Cl69": "Ag24 2.60, Ag30 2.71, Ag34 2.71, Ag33 2.76, Ag32 2.86", "Cl82": "Ag39 2.48, Ag46 2.49, Ag34 2.65", "Ag34": "Cl82 2.65, Cl69 2.71, Cl58 2.76, Cl66 2.82, Cl67 2.84, Cl52 2.86", "Cl81": "Ag45 2.51, Ag33 2.61, Ag38 2.66", "Ag24": "Cl69 2.60, Cl77 2.65, Cl54 2.75, Cl60 2.76, Cl58 2.77", "Ag41": "Cl79 2.47, Cl74 2.50, Cl54 2.70", "Ag33": "Cl81 2.61, Cl68 2.69, Cl69 2.76, Cl66 2.79, Cl62 2.82", "Ag46": "Cl82 2.49, Cl72 2.54, Cl66 2.76"}, "gap_eV": {"r²SCAN+rVV10": 1.71, "HSE06-D3(BJ)": 2.66}, "dipole_e_Å": -0.06, "positions_Å": "Ag24 9.19 3.85 11.72; Ag33 3.93 4.81 11.72; Ag34 5.93 1.69 11.89; Ag41 9.21 6.26 14.03; Ag46 3.26 1.93 14.31; Cl69 6.64 4.30 11.65; Cl81 3.79 4.83 14.33; Cl82 5.59 1.06 14.45"}, {"state": "Ag(Me₂amd)", "formula": "AgC₄H₉N₂", "bonded_neighbours_Å": {"Ag1": "N6 2.25, N2 2.25"}, "bader_charges_e": {"Ag1": 0.53, "N2": -1.25, "N6": -1.25}, "homo_lumo_gap_eV": {"r²SCAN+rVV10": 1.71, "HSE06-D3(BJ)": 2.39}, "positions_Å": "Ag1 8.99 9.76 10.55; N2 10.04 8.14 9.39; C3 11.21 7.31 9.29; C4 9.03 8.05 8.54; C5 9.02 7.08 7.39; N6 7.99 8.85 8.75; C7 6.85 8.83 7.87; H8 10.99 6.24 9.38; H9 11.77 7.46 8.36; H10 11.89 7.56 10.11; H11 8.84 7.61 6.45; H12 9.95 6.53 7.30; H13 8.20 6.36 7.51; H14 6.37 7.85 7.82; H15 7.09 9.13 6.84; H16 6.11 9.54 8.24"}, {"state": "AgCl", "formula": "AgCl", "bonded_neighbours_Å": {"Ag1": "Cl2 2.28"}, "bader_charges_e": {"Ag1": 0.55, "Cl2": -0.55}}]}, "notes_on_the_results": {"doubts": ["As it relaxed in r²SCAN+rVV10, the slab sheared. Every Ag now has another at about 3.1 Å, against 3.9 in the crystal, so this may not be the real face."]}, "run_times": ["r²SCAN+rVV10 relaxation in our DFT code, with the learned potential PET-MAD choosing the steps, 11 runs (94 to 110 atoms): 35 to 156 s each on 16 vCPUs (AMD EPYC, Intel Xeon).", "r²SCAN+rVV10 single point in our DFT code, with a search for lower electronic states, 11 runs (94 to 110 atoms): 94 to 273 s each on 16 vCPUs (AMD EPYC, Intel Xeon).", "search for low forms with the learned potential PET-MAD and D3(BJ), 5 runs (94 to 110 atoms): 1,223 to 2,705 s each on 16 vCPUs (AMD EPYC, Intel Xeon).", "search for low forms with the learned potential PET-MAD and D3(BJ) (96 atoms): 1,474 s on 32 vCPUs (AMD EPYC).", "rev-vdW-DF2 single point in our DFT code, with a search for lower electronic states, 4 runs (94 to 110 atoms): 47 to 97 s each on 16 vCPUs (AMD EPYC).", "RPBE single point in our DFT code, with a search for lower electronic states, 4 runs (94 to 110 atoms): 36 to 109 s each on 16 vCPUs (AMD EPYC, AMD EPYC 9755).", "HSE06-D3(BJ) single point in our DFT code, with a search for lower electronic states, 3 runs (94 to 96 atoms): 20 to 24 s each on one H200.", "ωB97M-V single point in our DFT code, with a search for lower electronic states, 3 runs (94 to 96 atoms): 50 to 63 s each on one H200.", "HSE06-D3(BJ) single point in our DFT code, with a search for lower electronic states (110 atoms): 27 s on one H100.", "ωB97M-V single point in our DFT code, with a search for lower electronic states (110 atoms): 69 s on one H100.", "search for a molecule's low forms with the learned potential OrbMol-v2, 4 runs (2 to 16 atoms): 9 to 93 s each on 8 vCPUs (AMD EPYC, Intel Xeon).", "r²SCAN+rVV10 relaxation of a molecule in our DFT code, with the learned potential OrbMol-v2 choosing the steps, 5 runs (2 to 16 atoms): 13 to 62 s each on 16 vCPUs (AMD EPYC, Intel Xeon).", "r²SCAN+rVV10 single point of a molecule in our DFT code, with a search for lower electronic states, 5 runs (2 to 16 atoms): 37 to 192 s each on 8 vCPUs (AMD EPYC, Intel Xeon).", "rev-vdW-DF2 single point of a molecule in our DFT code, with a search for lower electronic states, 4 runs (2 to 16 atoms): 21 to 92 s each on 8 vCPUs (AMD EPYC, Intel Xeon).", "RPBE single point of a molecule in our DFT code, with a search for lower electronic states, 4 runs (2 to 16 atoms): 9 to 55 s each on 8 vCPUs (AMD EPYC, Intel Xeon).", "HSE06-D3(BJ) single point of a molecule in our DFT code, with a search for lower electronic states (16 atoms): 27 s on 16 vCPUs (AMD EPYC).", "ωB97M-V single point of a molecule in our DFT code, with a search for lower electronic states (16 atoms): 129 s on 16 vCPUs (AMD EPYC).", "HSE06-D3(BJ) single point of a molecule in our DFT code, with a search for lower electronic states, 2 runs (2 atoms): 17 to 25 s each on 8 vCPUs (AMD EPYC).", "ωB97M-V single point of a molecule in our DFT code, with a search for lower electronic states, 2 runs (2 atoms): 60 to 62 s each on 8 vCPUs (AMD EPYC).", "HSE06-D3(BJ) single point of a molecule in our DFT code, with a search for lower electronic states (16 atoms): 10 s on one H100.", "ωB97M-V single point of a molecule in our DFT code, with a search for lower electronic states (16 atoms): 20 s on one H100.", "r²SCAN+rVV10 single point of the bulk crystal in our DFT code, with a search for lower electronic states (2 atoms): 4 s on 16 vCPUs (AMD EPYC).", "rev-vdW-DF2 single point of the bulk crystal in our DFT code, with a search for lower electronic states (2 atoms): 7 s on 16 vCPUs (AMD EPYC).", "RPBE single point of the bulk crystal in our DFT code, with a search for lower electronic states (2 atoms): 3 s on 16 vCPUs (AMD EPYC).", "HSE06-D3(BJ) single point of the bulk crystal in our DFT code, with a search for lower electronic states (2 atoms): 17 s on one H200.", "ωB97M-V single point of the bulk crystal in our DFT code, with a search for lower electronic states (2 atoms): 15 s on one H200."]}